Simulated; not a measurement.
{"formula": "Sr2CuO2Br2", "space_group": "I4/mmm", "property": "the electronic and static permittivities, Born charges and optical vibrations at Γ", "method": {"name": "the dielectric response, starting from the crystal as relaxed in r²SCAN+D3", "program": "our DFT code", "run_in": "r²SCAN+D3, with HSE06's ε∞", "as_run": ["Our DFT code calculated the vibrations at Γ and the Born charges in r²SCAN+D3, from the forces and the Berry phases with atoms moved, for the relaxed crystal, in its magnetic order and averaged over that order's domains. Perturbation theory here doesn't take that functional with spin, so the electronic permittivity is HSE06's, on the same structure. In our tests HSE06's electronic permittivity was 5% below the measured one in MnO, and 7 to 25% below PBEsol+U's in four oxides."], "by_quantity": ["birefringence: HSE06, on the structure from r²SCAN+D3, of the electrons alone, at long wavelengths; in size", "electronic permittivity: HSE06, on the structure from r²SCAN+D3", "refractive index: HSE06, on the structure from r²SCAN+D3, of the electrons alone, at long wavelengths"], "in_general": "Perturbation theory gives the electronic permittivity and, except in most magnets, the Born charges. Where it can't take the ground state's functional, another stands in. Harmonic vibrations give the ions' part. Against measurements, r²SCAN's electronic permittivity was typically 5% off (HSE06's 2%), at worst 31% high or 66% low, and the top frequency 3%. Across 120 crystals, r²SCAN's static permittivity was typically 4% off below 20, and 21% above. Our DFT code gives the electrons' response and force constants. A repeat uses VASP. Our own scripts take slopes where runs give only forces or Berry phases, impose symmetry and sum rules, find the modes, and apply Gonze and Lee's formulas."}, "notes": ["Our DFT code calculated the vibrations at Γ and the Born charges in r²SCAN+D3, from the forces and the Berry phases with atoms moved, for the relaxed crystal, in its magnetic order and averaged over that order's domains. Perturbation theory here doesn't take that functional with spin, so the electronic permittivity is HSE06's, on the same structure. In our tests HSE06's electronic permittivity was 5% below the measured one in MnO, and 7 to 25% below PBEsol+U's in four oxides."], "structure": {"cell": {"a": 3.969, "c": 17.293}, "sites": [["Sr", "4e", 0, 0, 0.4036], ["Cu", "2a", 0, 0, 0], ["O", "4c", 0, 0.5, 0], ["Br", "4e", 0, 0, 0.1773]], "relaxed_in": "r²SCAN+D3", "starting_structure": "a calculated one from the Materials Project"}, "values": {"electronic_permittivity": "3.96 (in HSE06, on the structure from r²SCAN+D3)", "static_permittivity": 8.7, "refractive_index": "1.99 (in HSE06, on the structure from r²SCAN+D3)", "birefringence": "0.123 (in HSE06, on the structure from r²SCAN+D3)", "lowest_optical_vibration_at_Γ_in_cm⁻¹": "76 (in r²SCAN+D3)", "highest_vibration_at_Γ_without_the_longitudinal_shift_in_cm⁻¹": "499 (in r²SCAN+D3)", "highest_vibration_at_Γ_with_the_longitudinal_shift_in_cm⁻¹": 554}, "notes_on_the_results": {"notes": ["Electronic permittivity ε∞, with the ions held: 4.12 in the plane of a and b and 3.64 along c, with a mean of 3.96. Well below the gap and above the vibrations, the mean gives a refractive index of 1.990, and the birefringence is 0.123, with the lower index for a field along c.", "Born charges in e, as means over directions: Sr +2.44, Cu +2.06 (principal values +1.05, +2.57 and +2.57), O −2.23 (principal values −3.17, −1.89 and −1.65), Br −1.24.", "Static permittivity, with the ions free and the cell held: 8.86 in the plane of a and b and 8.24 along c, with a mean of 8.66. Of the 4.70 that the ions add to the mean, 1.17 comes from the vibration at 169 cm⁻¹ (kinetic energy 48% Sr and 38% Cu), 1.04 from that at 107 cm⁻¹ (62% Br, 22% Sr and 15% Cu) and 0.99 from that at 339 cm⁻¹ (85% O and 15% Cu). The polar vibrations' mean frequency, weighted by what each adds and taken over inverse squares, is 155 cm⁻¹.", "Optical vibrations at Γ, without the longitudinal shift, in cm⁻¹: 76 (×2), 107*, 110* (×2), 113, 142 (×2), 143*, 169* (×2), 203, 250, 339* (×2), 365*, 499* (×2). Those marked * are infrared-active. The lowest one's kinetic energy is 60% Br and 40% Sr, and the highest one's 91% O. With the field that a long polar wave brings, the highest frequency in any direction is 554 cm⁻¹.", "For comparison, the crystal was relaxed again and calculated wholly in PBEsol, with a U of 7 eV on Cu, without dispersion forces. Its volume there is 0.3% smaller. That gives a mean electronic permittivity of 5.35 and a static one of 10.6, with the lowest vibration at 71 cm⁻¹."]}, "run_times": {"this_calculation": ["Our DFT code, r²SCAN+D3 finite-difference Γ-point phonons with their ground state (14 atoms, 120 k-points, spin-polarised): 15 min on 16 vCPUs (AMD EPYC).", "Our DFT code, r²SCAN+D3 single point with Berry-phase polarisation, 11 runs (14 atoms, 7×7×7 k-mesh, spin-polarised): 87 s to 3.9 min each on 16 vCPUs, summing to 25 min.", "Our DFT code, HSE06 single point (14 atoms, 36 k-points, spin-polarised): 90 s on 16 vCPUs (AMD EPYC).", "Our DFT code, HSE06 DFPT permittivity and Born charges with their ground state (14 atoms, 36 k-points, spin-polarised): 6.6 min on 32 vCPUs (AMD EPYC).", "Our DFT code, PBEsol+U single point, 5 runs (14 atoms, spin-polarised): from 6 s (24 k-points, light settings) to 46 s (192 k-points) on 4 vCPUs (AMD EPYC), summing to 85 s.", "Our DFT code, PBEsol+U search for the lowest filling of the orbitals, 2 runs (14 atoms, 15 k-points, spin-polarised, light settings): 4 to 7 s each on 4 vCPUs (AMD EPYC).", "Our DFT code, PBEsol+U relaxation, 2 runs (14 atoms, spin-polarised): 34 s (189 k-points, 2 steps) and 39 s (75 k-points, 10 steps) on 16 vCPUs.", "Our DFT code, PBEsol+U single point with band energies, 2 runs (14 atoms, 189 k-points, spin-polarised): 11 s (bands at 35 k-points) and 16 s (bands at 101 k-points) on 16 vCPUs (AMD EPYC).", "Our DFT code, PBEsol+U DFPT Γ-point phonons, permittivity and Born charges with their ground state (14 atoms, 120 k-points, 640-point k-mesh for the field's response in a reduced basis, spin-polarised): 13 min on 16 vCPUs (Intel Xeon).", "Together these used 19 vCPU-hours."]}}